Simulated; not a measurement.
{"formula": "TiTa2Pt", "space_group": "Ama2", "property": "electric field gradients and quadrupole couplings", "method": {"name": "r²SCAN", "program": "dft", "known_error": "These runs use's own PAW data, which differ from the ground state's."}, "notes": ["The gradients are for atoms at rest. Vzz is the tensor's principal value of largest size. A coupling is the size of eQVzz/h, for the isotope's tabulated quadrupole moment Q (Stone, IAEA, INDC(NDS)-0833, 2021). A site's number counts its element's sites in the structure's order.", "Spin–orbit coupling is left out, which can move the gradients at and beside Ta and Pt. In our tests it moved some heavy elements' by next to nothing, and Bi's in Bi₂Se₃ by over half.", "We haven't compared a gradient at Pt with measurement, so the known error doesn't cover it."], "caution": "Some of these results are doubtful; see the notes after them.", "structure": {"cell": {"a": 5.149, "b": 7.212, "c": 7.199}, "sites": [["Ti", "4b", 0.25, 0.1242, 0], ["Ta", "4a", 0, 0, 0.3729], ["Ta", "4b", 0.25, 0.3742, 0.2494], ["Pt", "4b", 0.25, 0.252, 0.6249]], "relaxed_in": "r²SCAN", "starting_structure": "a calculated one from the Open Quantum Materials Database"}, "values": {"sites": {"Ti": {"Vzz_1e21_V_per_m2": 0.88, "asymmetry": 0.94, "isotope": "49Ti", "quadrupole_coupling_size_MHz": 5.27, "highest_NQR_line_MHz": 1.02}, "Ta1": {"Vzz_1e21_V_per_m2": 15.6, "asymmetry": 0.03, "isotope": "181Ta", "quadrupole_coupling_size_MHz": 1194, "highest_NQR_line_MHz": 256}, "Ta2": {"Vzz_1e21_V_per_m2": 21.9, "asymmetry": 0.18, "isotope": "181Ta", "quadrupole_coupling_size_MHz": 1681, "highest_NQR_line_MHz": 359}, "Pt": {"Vzz_1e21_V_per_m2": -3.15, "asymmetry": 0.68, "Vzz_axis": "at 27° to its shortest bond (to Ta)"}}}, "ground_state": {"method": "r²SCAN", "program": "dft", "energy_above_hull_meV_per_atom": 0, "magnetic_order": "none"}, "notes_on_the_results": {"notes": ["By Löwdin's projections in the DFT code, Pt's d orbitals hold 8.74 electrons, and dxy + dx²−y² − (dxz + dyz)/2 − dz² is +0.02, with z along the axis of Vzz. These counts move charge from anions to cations, so they compare only between sites with like neighbours, and to about 0.03 electron. A positive imbalance makes Vzz more positive, but uneven p orbitals, which aren't counted, often outweigh it.", "The gradient at Pt is what is left of large parts that cancel.", "At Ti, Ta1 and Ta2, a coarser mesh of k-points may change the gradient by up to a quarter, or by 0.04 × 10²¹ V/m² where it is small.", "Where the asymmetry is near 1, Vzz's sign and axis say little."]}, "run_times": {"this_property": ["r²SCAN single point with electric field gradients (8 atoms, 2,816 k-points): 7.8 min on 4 vCPUs (Intel Xeon).", "r²SCAN single point with electric field gradients on a coarser k-mesh as a check (8 atoms, 1,400 k-points): 3.8 min on 4 vCPUs (Intel Xeon).", "r²SCAN single point (8 atoms, 640 k-points): 52 s on 4 vCPUs (AMD EPYC).", "Together these used 50 vCPU-minutes."]}}